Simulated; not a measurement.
{"formula": "Ti2CN", "space_group": "P4/mmm", "property": "pair of antisites", "of": {"defect": "C and N on each other's sites", "charge": 0}, "method": {"name": "r²SCAN supercell, relaxed in a fixed cell", "program": "dft", "known_error": "It wasn't checked against measurement; in seven tests a larger cell changed it by up to 0.34 eV, and may change it by more where the two atoms aren't neighbours or leave their sites."}, "notes": ["Two nearby atoms of unlike elements, from among C and N, were exchanged in a supercell of 72 atoms that repeats every 9.6 Å, and all atoms were relaxed in the fixed cell."], "caution": "Some of these results are doubtful; see the notes after them.", "values": {"energy_to_exchange_two_nearby_atoms_eV": 0.02}, "structure": {"cell": {"a": 3.025, "c": 4.275}, "sites": [["Ti", "1a", 0, 0, 0], ["Ti", "1d", 0.5, 0.5, 0.5], ["C", "1b", 0, 0, 0.5], ["N", "1c", 0.5, 0.5, 0]], "relaxed_in": "r²SCAN", "starting_structure": "an ordered model of a disordered alloy, made by putting other elements into a structure from the Materials Project or the Crystallography Open Database and relaxing it with the learned potential PET-OMat"}, "ground_state": {"method": "r²SCAN", "program": "dft", "energy_above_hull_meV_per_atom": 6, "magnetic_order": "none"}, "notes_on_the_results": {"notes": ["The pair is C–N (3.02 Å), whose exchange takes 0.02 eV.", "The mean distance to the atoms that were nearest to each site goes from 2.14 to 2.15 Å with N on C's site (6 Ti) and from 2.14 to 2.13 Å with C on N's site (6 Ti).", "A learned potential (PET-OMat) gave DFT its first guess, and found no other low minimum by pushing the atoms around this pair, leaving aside any in which it goes back. The relaxation kept any symmetry that the pair has, which may be all that stops its atoms from going back.", "The remaining notes are on the crystal's structure and ground state.", "The crystal lies 6 meV per atom above another structure of this formula, one from our own calculations in space group I4_1/amd."]}, "run_times": {"this_property": ["The learned potential PET-OMat, relaxations of a supercell with an antisite pair (72 atoms, 1 defect position): 22 s on 16 vCPUs (AMD EPYC).", "r²SCAN relaxation in a fixed cell, 2 runs (72 atoms, 3×3×3 k-mesh, 4 steps): 43 to 59 s each on 16 vCPUs (AMD EPYC).", "r²SCAN single point, 4 runs: from 10 s (4 atoms, 3,888 k-points) to 6.5 min (72 atoms, 3×3×3 k-mesh, spin-polarised) on 16 vCPUs, summing to 12 min.", "r²SCAN single point (4 atoms, 486 k-points): 10 s on 4 vCPUs (AMD EPYC).", "Together these used 3.8 vCPU-hours.", "Its runs, timed or not, include those on the perfect crystal."]}}